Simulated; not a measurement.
{"formula": "Cs3Nb2Br9", "space_group": "P6_3/mmc", "property": "relaxed structure and formation energy", "method": {"name": "r²SCAN+rVV10", "program": "dft", "known_error": "On compounds with a large volume per atom in our tests, it missed measured formation enthalpies by 0.06 eV per atom and volumes by 1.7% on average. Its competing phases and elements may have used any of our builds. Put on one zero, their energies agreed within 0.13 meV per atom in nine of ten, but about one magnetic run in fifty ended in another state."}, "notes": ["A learned potential took the relaxation's first steps, and DFT finished it. No distortion of lower symmetry was looked for, except any that an order of spins or orbitals brings, so the crystal may be unstable against one.", "The hull is built from a list of measured and predicted phases of these elements, in the same method. Most of those were relaxed by a learned potential and then loosely by DFT, which in a few left the potential's cell as it was.", "In our tests the cohesive energies of 22 transition metals missed by 0.4 eV per atom on average, and a compound carries its elements' errors in proportion.", "A label such as Cs1 counts that element's sites, in the structure's order.", "The formation energy is relative to bcc Cs, bcc Nb and solid Br₂.", "Our list of phases has no other structure of this formula, so none was compared.", "Its gap is called direct or indirect in the zone of the magnetic cell, which is twice as large as the crystal's primitive cell and folds its bands.", "Without a U, the gap in r²SCAN+rVV10 of a compound with moments on an open d shell can be several times too narrow.", "r²SCAN+rVV10 can choose the wrong magnetic order, or give one to a crystal that really has none."], "values": {"formation_energy_eV_per_atom": -1.562, "energy_above_hull_meV_per_atom": 0, "cohesive_energy_eV_per_atom": 3.65, "band_gap_eV": 0.71, "gap_is_direct": false, "least_direct_gap_eV": 0.73, "density_g_per_cm3": 4.67, "volume_Å3_per_atom": 33.09, "magnetic_order": "antiferromagnetic", "kind_of_order_is_decided_in_this_method": true, "net_moment_μB_per_formula_unit": 0.0, "dimensions_of_bonding": 3, "is_polar": false, "nearest_neighbours_Å": {"Nb–Br": 2.61, "Cs–Br": 3.65}, "neighbours": {"Cs1": "12 Br (6 at 3.65 and 6 at 3.85 Å) [CsBr₁₂ anticuboctahedron]", "Cs2": "12 Br (3 at 3.69, 3 at 3.83 and 6 at 3.86 Å) [CsBr₁₂ cuboctahedron]", "Nb": "6 Br (3 at 2.61 and 3 at 2.68 Å) and 1 Nb at 2.70 Å [NbBr₆ octahedron, angles 86 to 97°]", "Br1": "2 Nb at 2.68 Å (60° apart) and 4 Cs (2 at 3.83 and 2 at 3.85 Å)", "Br2": "1 Nb at 2.61 Å and 4 Cs (1 at 3.65, 1 at 3.69 and 2 at 3.86 Å)"}, "lowest_mixture_of_other_formulas": [{"formula": "Nb3Br8", "space_group": "R-3m", "share_of_atoms": 0.393, "formation_energy_eV_per_atom": -1.123, "structure_is_from": "the Materials Project"}, {"formula": "Cs2NbBr6", "space_group": "Fm-3m", "share_of_atoms": 0.321, "formation_energy_eV_per_atom": -1.593, "structure_is_from": "Alexandria"}, {"formula": "CsBr", "space_group": "Pm-3m", "share_of_atoms": 0.286, "formation_energy_eV_per_atom": -2.06, "structure_is_from": "the Materials Project"}], "energy_above_that_mixture_meV_per_atom": -21}, "structure": {"cell": {"a": 7.697, "c": 18.062}, "sites": [["Cs", "2b", 0, 0, 0.25], ["Cs", "4f", "1/3", "2/3", 0.0736], ["Nb", "4f", "1/3", "2/3", 0.6754], ["Br", "6h", 0.493, 0.986, 0.25], ["Br", "12k", 0.1728, 0.3456, 0.5929]], "relaxed_in": "r²SCAN+rVV10", "before_relaxation": {"source": "a calculated one from the Materials Cloud three-dimensional crystals database, as copied in the data set Massive Atomic Diversity", "space_group": "P6_3/mmc", "cell": {"a": 7.68, "c": 18.111}, "sites": [["Cs", "2b", 0, 0, 0.25], ["Cs", "4f", "1/3", "2/3", 0.0712], ["Nb", "4f", "1/3", "2/3", 0.6758], ["Br", "6h", 0.4944, 0.9888, 0.25], ["Br", "12k", 0.1735, 0.347, 0.5941]]}}, "notes_on_the_results": {"notes": ["Through its 6 Br, Nb shares a face with 1 Nb. That count leaves out Cs.", "The relaxed crystal is itself among the listed phases, one built by analogy with a form of Rb₃Nb₂Br₉."]}, "run_times": {"relaxation_and_ground_state": ["The learned potential PET-MAD, first guess at the structure, which DFT may not use (28 atoms): 16 s on 4 vCPUs (AMD EPYC).", "r²SCAN+rVV10 single point, 11 runs (spin-polarised): from 9 s (28 atoms, 32 k-points, light settings) to 92 s (56 atoms, 30 k-points) on 16 vCPUs, summing to 7.0 min.", "r²SCAN+rVV10 single point (28 atoms, 32 k-points, light settings): 25 s on 4 vCPUs (AMD EPYC).", "r²SCAN+rVV10 relaxation, 3 runs (spin-polarised): from 33 s (28 atoms, 32 k-points, 7 steps) to 3.1 min (56 atoms, 30 k-points, 6 steps) on 16 vCPUs (AMD EPYC), summing to 6.0 min.", "r²SCAN+rVV10 single point, 3 runs (28 atoms, 32 k-points, spin-polarised, light settings): 44 to 48 s each on 16 vCPUs (AMD EPYC), summing to 2.3 min.", "r²SCAN+rVV10 relaxation (28 atoms, 50 k-points, spin-polarised, 6 steps): 11 min on 16 vCPUs (AMD EPYC).", "r²SCAN+rVV10 single point with band energies, 2 runs (56 atoms, 30 k-points, spin-polarised): 2.4 min (bands at 40 k-points) and 2.4 min (bands at 36 k-points) on 16 vCPUs (AMD EPYC).", "Together these used 8.3 vCPU-hours."]}}